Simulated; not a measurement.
{"formula": "V5FeRu6", "space_group": "Cmmm", "property": "Bader charges", "method": {"name": "r²SCAN, with Bader's analysis of the density", "program": "our DFT code", "known_error": "In our tests on over 100 crystals, our DFT code's and VASP's mean charges of an element differed by 0.01 e in the median, and by about 0.3 e at most, in perchlorates, where our DFT code's match a calculation with all the electrons."}, "notes": ["A Bader charge is not an oxidation state: in a salt it's usually smaller, and in an alloy it also counts how the atoms share the space.", "Our own script averages the atoms' charges, and gives any maximum of the density on a bond between two like atoms of a non-metal or metalloid to those atoms.", "Electrons between the atoms, as in an electride, count as an atom's unless the density has a maximum there.", "The remaining notes are on the crystal's structure and ground state.", "r²SCAN puts the magnetic metals Cr, Fe and Co too low in energy beside many of their compounds, so one that has been made can seem unstable, most of all where that element is among its competing phases.", "r²SCAN can give a metal moments that are too large, or that the real one lacks, and can choose the wrong order."], "caution": "The crystal's structure or ground state is in some doubt; see the notes after the results.", "values": {"mean_charges_e": {"V": 1.13, "Fe": 0.47, "Ru": -1.02}, "mean_basin_volumes_Å3": {"V": 9.2, "Fe": 10.4, "Ru": 17.3}}, "structure": {"cell": {"a": 4.228, "b": 12.679, "c": 5.98}, "sites": [["V", "2a", 0, 0, 0], ["V", "4i", 0, 0.3335, 0], ["V", "4j", 0, 0.338, 0.5], ["Fe", "2d", 0, 0, 0.5], ["Ru", "4l", 0, 0.5, 0.2478], ["Ru", "8n", 0, 0.1691, 0.2515]], "relaxed_in": "r²SCAN", "starting_structure": "a calculated one from the Alexandria database"}, "ground_state": {"method": "r²SCAN", "program": "our DFT code", "energy_above_hull_meV_per_atom": 14, "magnetic_order": "ferrimagnetic", "kind_of_order_is_decided_in_this_method": false}, "notes_on_the_results": {"notes": ["The remaining notes are on the crystal's structure and ground state.", "The magnetic order is undecided, since the lowest states are too close to rank with confidence."]}, "run_times": {"this_property": ["Our DFT code, r²SCAN single point with Bader charges (12 atoms, 576 k-points, spin-polarised): 50 s on 16 vCPUs (AMD EPYC)."]}}